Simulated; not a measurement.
{"formula": "KBaPuBr6", "space_group": "P4_2nm", "property": "magnetic ground state among collinear orders", "method": {"name": "r²SCAN+U (U = 1 eV on Pu)", "program": "dft", "known_error": "Our tests don't give its error for the magnetic order of a compound of Np or Pu, and it can choose the wrong order, or give one to a crystal that really has none."}, "notes": ["The moments are spins alone, and a site's is that within a sphere whose radius is about 0.4 of its atom's shortest bond.", "The values with spin–orbit coupling rest on a further run, with no atom moved and the spins started along c. All the others leave it out. A small change in an actinide's spin doesn't show that the coupling matters little.", "The moments on plutonium are the spins alone, without the orbital moment, which opposes the spin and is usually as large or larger. The real moments on plutonium, and their order, may be quite different, or they may vanish. With five 5f electrons plutonium's real moment is about 1 μB at most, and with six it is zero, so a larger spin here doesn't mean a larger real moment.", "With spin–orbit coupling a gap in r²SCAN+U is usually too narrow, so it needn't be nearer the real one than the gap without."], "caution": "Some of these results are doubtful; see the notes after them.", "structure": {"cell": {"a": 7.252, "c": 14.363}, "sites": [["K", "2a", 0, 0, 0], ["Ba", "2a", 0, 0, 0.3323], ["Pu", "2a", 0, 0, 0.666], ["Br", "4c", 0.1856, 0.1856, 0.5142], ["Br", "4c", 0.1883, 0.1883, 0.8166], ["Br", "4c", 0.218, 0.218, 0.1687]], "relaxed_in": "r²SCAN+U (U = 1 eV on Pu)", "starting_structure": "a calculated one from the Alexandria database"}, "values": {"magnetic_order": "ferromagnetic", "kind_of_order_is_decided_in_this_method": false, "net_moment_μB_per_formula_unit": 5.0, "magnetisation_T": 0.15, "site_moments_μB": {"Pu": 4.82}, "with_spin_orbit": {"sizes_of_spin_moments_μB": {"Pu": 4.66}, "net_spin_moment_μB_per_formula_unit": 4.86}, "without_it_on_the_same_k_points": {"sizes_of_spin_moments_μB": {"Pu": 4.82}, "net_spin_moment_μB_per_formula_unit": 5.0}}, "ground_state": {"method": "r²SCAN+U", "program": "dft", "energy_above_hull_meV_per_atom": 55}, "notes_on_the_results": {"notes": ["The magnetic order is undecided, since the lowest states are too close to rank with confidence. One of them has opposed spins and no net moment, and the values are for another. The spins lie 7.3 Å or more apart and hardly couple, so they would be paramagnetic at all but the lowest temperatures.", "No state is clearly lower than this one, of those found from seven collinear starts. With the full k-points, and relaxed only where that promised a gain, the best other state, in which the share of Pu–Pu pairs that are opposed is half at 7.25 Å and half at 8.82 Å, lies 0.1 meV per Pu lower. That is so slight that parallel spins are shown by convention.", "The electrons with a U may settle in several states, and this is the lowest that a search found in this cell."]}}